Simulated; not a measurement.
{"fragment": "SiI3CH2CHCH2", "formula": "SiC3H5I3", "face": "NiSi₂(111)", "about": "Part of a network of reactions for the thermal atomic layer deposition of NiSi2 on itself. The slab was cut from the crystal at rev-vdW-DF2's lattice (a = 5.437 Å), and is 10.9 Å thick, with its lowest 50% of atoms held and Si outermost. In rev-vdW-DF2 it had the lowest surface energy of 18 endings of 9 low-index faces that aren't polar, each in its smallest cell, at chemical potentials midway between those of the film's equilibria with its two neighbouring solids. In rev-vdW-DF2's tests of this slab with Cl, CO and an adatom, a finer k-mesh than the energies' moved an energy of adsorption by up to 0.02 eV (2.5%), a wider cell (where the site was the same) by 0.009 eV (1.1%), and more held layers by 0.01 eV (1.2%), where the percentages are of those energies' mean size.", "method": "Plane-wave PAW DFT. rev-vdW-DF2 made the structures and vibrations, from starts that learned potentials proposed, and r²SCAN+rVV10, optB88-vdW and RPBE are single points on those structures. optB88-vdW is close kin to rev-vdW-DF2, so their agreement shows little, and RPBE has no dispersion, so it binds large fragments too weakly. A star marks what is adsorbed. Each fragment is alone in its cell on a clean face, where a film that grows is crowded and rough. Energies are electronic, with no zero-point energy unless they say so. The slab is Ni36Si72, with its lowest 54 atoms held, in a cell of 1.15 nm² by 30 Å, with a dipole correction. Its k-mesh is 2×2 shifted for structures and 3×3 shifted for energies, which are extrapolated from a Gaussian smearing of 0.2 eV. Each energy had a search for lower electronic states. rev-vdW-DF2's also tested for a magnet, and the other methods have spin only where it found one. Free molecules and solids were relaxed in rev-vdW-DF2 too, in cells and meshes of their own, and each method has one cutoff for them and the slab. Atoms count as bonded within 1.22 times the sum of their covalent radii plus 0.1 Å, and hollows of different stacking aren't told apart. Wavenumbers are with the slab held still, so by the reduced mass the stretch of a bond to one of its atoms is too low, by up to about half where that atom is much the lighter.", "search": "The learned potential PET-MAD relaxed 112 starts, which were made by bringing the free molecule down onto the face, so a form that lies behind a barrier isn't among them. It then tried 96 changes to the lowest. Another learned potential relaxed 144 more starts. DFT relaxed 3 of the proposed structures.", "known_errors": ["Against 9 binding energies of H, O and small molecules on Ru, Rh and Ir, derived from measurements, the mean absolute error was 0.33 eV (29% of the mean size) in rev-vdW-DF2, 0.49 (43%) in r²SCAN+rVV10, 0.33 (29%) in optB88-vdW and 0.29 (25%) in RPBE. In rev-vdW-DF2, all of them were too strong. RPBE's error is mostly that of NH₃ and two alkanes, which it binds too weakly or not at all. In rev-vdW-DF2, 7 differences between them of over 0.2 eV (0.61 on average) were 25% off, and 100% had the right sign. So rev-vdW-DF2 missed our pass mark (0.2 eV and 25%, with differences under 50% off and 85% right in sign). Trends between faces are barely tested. No measured case had a halogen, a precursor or a large ligand, or was on Mo or a compound.", "A random 75 early fragments were searched again, about three times as hard and from another seed. In rev-vdW-DF2 that found a state over 0.1 eV lower (3% of a mean formation energy) in 6 of them, by at most 0.8 eV. The larger ones among them had had about 50 to 65 starts on PET-MAD, where later ones have 112."], "adsorption_energy_eV": {"reaction": "SiI3CH2CHCH2(g) → SiI3CH2CHCH2*", "rev-vdW-DF2": -1.31, "r²SCAN+rVV10": -1.44, "optB88-vdW": -1.41, "RPBE": 0.11, "range": "1.55 eV, 145% of their mean size (0.13 eV without RPBE)", "signs": "differ, but only by RPBE's"}, "formation_energy_eV": {"reaction": "3 CH4(g) + SiH4(g) + 3 HI(g) → SiI3CH2CHCH2* + 7 H2(g)", "rev-vdW-DF2": -0.5, "r²SCAN+rVV10": -0.36, "optB88-vdW": -0.71, "RPBE": 1.6, "range": "2.31 eV, 291% of their mean size (0.35 eV without RPBE)", "signs": "differ, but only by RPBE's"}, "desorption": {"about": "Whole, by detailed balance with an ideal gas, assuming that every collision sticks with no barrier, on 15 sites a nm². It may react sooner. The adsorbate's atoms vibrate harmonically on a rigid slab, with imaginary modes and those under 50 cm⁻¹ raised to that, which understates the entropy of what is loosely bound.", "°C": [200, 300, 400], "rev-vdW-DF2_zero_point_change_on_adsorbing_eV": 0.02, "free_energy_of_adsorption_at_10_Pa_eV": {"rev-vdW-DF2": [0.29, 0.61, 0.94], "r²SCAN+rVV10": [0.15, 0.48, 0.8], "optB88-vdW": [0.18, 0.5, 0.83]}, "log10_rate_constant_per_s": {"rev-vdW-DF2": [6.6, 8.9, 10.5], "r²SCAN+rVV10": [5.2, 7.8, 9.5], "optB88-vdW": [5.5, 8.0, 9.7], "range": [1.4, 1.1, 1.0]}, "unbound_at_this_structure_or_too_weakly_bound_for_a_rate_in": ["RPBE"]}, "in_rev-vdW-DF2": {"bonded": "C to 1 Si (×2)", "bonds_to_the_slab_Å": {"C1–Si(s)": [1.95], "C4–Si(s)": [1.99]}, "own_bonds_Å": {"C1–C4": 1.58, "C4–C6": 1.54, "C6–Si9": 1.9, "Si9–I10": 2.47, "Si9–I11": 2.47, "Si9–I12": 2.48}, "bader_charge_e": -1.12, "bader_charges_e": {"C1": -0.61, "C4": -0.53, "C6": -0.69, "Si9": 1.95, "I10": -0.44, "I11": -0.47, "I12": -0.45}, "work_function_eV": {"clean": 4.74, "with_it": 4.55}, "largest_move_of_a_slab_atom_Å": 0.27, "wavenumbers_cm-1": "13 14 21 37 42 50 72 81 116 137 176 244 294 343 370 388 463 556 646 716 745 862 969 1029 1065 1123 1173 1186 1262 1369 1386 2889 2907 2926 2938 2961", "poses_and_their_eV_above_it_on_the_structures_mesh": [["C to 1 Si (×2)", 0.0], ["C to 1 Si (×2)", 0.06], ["C to 1 Si (×2)", 0.12]], "structure_Å": "C1 0.00 0.00 1.79; H2 -0.29 1.01 2.13; H3 -0.45 -0.72 2.50; C4 1.57 -0.13 1.86; H5 1.80 -1.13 2.28; C6 2.14 0.98 2.77; H7 2.30 1.91 2.20; H8 1.41 1.22 3.56; Si9 3.72 0.62 3.74; I10 4.82 -1.48 3.02; I11 3.15 0.39 6.13; I12 5.34 2.48 3.51; Si(s) -0.92 -0.14 0.07; Si(s) 2.53 -0.14 0.11"}, "run_times": ["a search for a fragment's poses with the learned potential PET-MAD (120 atoms): 1,182 s on 16 vCPUs (Intel Xeon).", "relaxations with a learned potential, and not DFT (120 atoms): 22 s on one shared H100.", "rev-vdW-DF2 relaxation of a slab, 4 runs (108 to 120 atoms): 33 to 309 s each on 16 vCPUs (AMD EPYC, Intel Xeon).", "rev-vdW-DF2 single point on a slab, with a search for lower electronic states, 3 runs (108 to 120 atoms): 26 to 335 s each on 16 vCPUs (AMD EPYC).", "r²SCAN+rVV10 single point on a slab, with a search for lower electronic states, 2 runs (108 to 120 atoms): 154 to 316 s each on 16 vCPUs (AMD EPYC, Intel Xeon).", "optB88-vdW single point on a slab, with a search for lower electronic states, 2 runs (108 to 120 atoms): 47 to 315 s each on 16 vCPUs (AMD EPYC, Intel Xeon).", "RPBE single point on a slab, with a search for lower electronic states, 2 runs (108 to 120 atoms): 34 to 53 s each on 16 vCPUs (AMD EPYC).", "rev-vdW-DF2 force constants of an adsorbate by finite differences in the DFT code, 2 runs (120 atoms): 656 to 1,811 s each on 16 vCPUs (AMD EPYC, Intel Xeon)."]}